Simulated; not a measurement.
{"formula": "TeO2", "space_group": "P4_12_12", "property": "a dopant's or impurity's charge states, levels and formation energy", "of": {"defect": "Bi on Te's site"}, "series": ["Guests on Te's site in TeO2 (P4_12_12)", "Bi on Te's site in different crystals"], "results": {"r²SCAN": {"method": {"name": "r²SCAN supercell at one k-point, searched from several starting structures in PBEsol, corrected for its size, and set against HSE06's band edges, with the energies of the states that are stable or nearly so from a larger supercell of 96 atoms", "program": "VASP 6.6.1 for the supercells and the alignment of the band edges, and our DFT code for the host's permittivities, gap in HSE06 and competing phases, with our own scripts for the search, the relaxations and the size correction", "known_error": "As it's run here, 23 levels of single acceptors were 0.20 eV from measured ones on average, or 48% of their mean depth, and mostly too deep. It gave no value for 1 more, which may be the harder ones. The tests of the method as it's run here weren't blind: the calculation, and our rules for which values count, were refined after results on those cases had been seen, though nothing was fitted to them. With earlier builds and no larger supercell, a blind test missed our pass mark on 15 acceptors, whose depths were 0.20 eV from measured ones on average (75% of the mean depth), and mostly too large. Formation energies were checked only for 8 interstitial 3d metals in Si, and were 0.43 eV (16%) from measured ones on average, and mostly too low.", "formation_energies": "They are VASP's, all lowered by 0.02 eV, which is our DFT code's difference from it on single points at a charge of −1, each with its own elements. That is because VASP's PAW files here are lighter."}, "values": {"host_band_gap_in_HSE06_eV": 4.17, "stable_charges": [3, 1, -1], "further_charges_may_be_stable": true, "transition_levels": [{"charges": "+3/+1", "above_valence_band_eV": 0.33, "below_conduction_band_eV": 3.84}, {"charges": "+1/-1", "above_valence_band_eV": 0.93, "below_conduction_band_eV": 3.23}], "formation_energy_with_fermi_level_at_valence_band_top_eV": {"+3": -0.16, "+2": 0.25, "+1": 0.5, "-1": 2.36}, "formation_energy_with_fermi_level_in_mid_gap_eV": 0.28, "growth_for_these_energies": {"favours_the_defect": "most", "chemical_potentials_from_elements_at_0_K_eV": {"Bi": -2.0, "Te": -0.97}, "in_equilibrium_with": ["solid BiTeO₄ from the Materials Project"]}}, "bader_charges": {"method": "Bader's partition of r²SCAN's density in our DFT code, on VASP's structures and spins, in units of e. They are usually much smaller than formal charges.", "by_the_cell's_charge": {"+3": {"guest": 2.11, "atom_that_it_replaces": 2.48, "nearest_neighbours": [{"element": "O", "count": 5, "mean_charge": -0.94, "in_the_perfect_crystal": -1.24}]}, "+1": {"guest": 2.07, "atom_that_it_replaces": 2.48, "nearest_neighbours": [{"element": "O", "count": 4, "mean_charge": -1.22, "in_the_perfect_crystal": -1.24}]}, "−1": {"guest": 2.02, "atom_that_it_replaces": 2.48, "nearest_neighbours": [{"element": "O", "count": 4, "mean_charge": -1.25, "in_the_perfect_crystal": -1.24}]}}}, "second_code": {"method": "Our DFT code repeated the stable states in r²SCAN as single points on VASP's structures and spins, with its own PAW files and its own energies of the elements. It then searched each for a lower electronic state, with the spin free and the atoms held. The structures, the band edges, any change in a larger supercell and any hydrogen-like estimate are taken from the first calculation, so those aren't checked.", "levels_above_valence_band": {"(+3/+1)": {"VASP_eV": 0.33, "dft_eV": 0.37, "difference_as_percent_of_the_gap": 1.0}}, "formation_energy_from_the_elements_in_mid_gap": {"VASP_eV": -0.73, "dft_eV": -0.75, "difference_as_percent": -3.3}, "search_by_charge": {"+3": "It found no state more than 0.05 eV lower.", "+1": "It found no state more than 0.05 eV lower.", "−1": "It found no state more than 0.05 eV lower."}}}, "HSE06": {"method": {"name": "HSE06 supercell at one k-point, with the atoms relaxed from where r²SCAN left them after a search in PBEsol, and also from where the other hybrid did, and corrected for its size, with r²SCAN's changes of energy in a larger supercell of 96 atoms", "program": "Our DFT code, after the semilocal runs in VASP 6.6.1, with our own scripts for the search, the relaxations and the size correction", "known_error": "As it's run here, 22 levels of single acceptors were 0.12 eV from measured ones on average, or 29% of their mean depth. It gave no value for 2 more, which may be the harder ones. The tests of the method as it's run here weren't blind: the calculation, and our rules for which values count, were refined after results on those cases had been seen, though nothing was fitted to them."}, "values": {"host_band_gap_eV": 4.2, "stable_charges": null, "transition_levels": [{"charges": "+2/+1", "above_valence_band_eV": null, "below_conduction_band_eV": null}, {"charges": "+1/-1", "above_valence_band_eV": null, "below_conduction_band_eV": null}]}}, "DD-RSH-CAM": {"method": {"name": "DD-RSH-CAM supercell at one k-point, with the atoms relaxed from where r²SCAN left them after a search in PBEsol, and also from where the other hybrid did, and corrected for its size, with r²SCAN's changes of energy in a larger supercell of 96 atoms", "program": "Our DFT code, after the semilocal runs in VASP 6.6.1, with our own scripts for the search, the relaxations and the size correction", "known_error": "As it's run here, 20 levels of single acceptors were 0.53 eV from measured ones on average, or 122% of their mean depth, and mostly too deep. We count that as a miss. It gave no value for 4 more, which may be the harder ones. The tests of the method as it's run here weren't blind: the calculation, and our rules for which values count, were refined after results on those cases had been seen, though nothing was fitted to them."}, "values": {"host_band_gap_eV": 4.97, "stable_charges": null, "transition_levels": [{"charges": "+2/+1", "above_valence_band_eV": null, "below_conduction_band_eV": null}, {"charges": "+1/-1", "above_valence_band_eV": null, "below_conduction_band_eV": null}]}}}, "agreement": "This defect has settled charges or levels only in r²SCAN, so no other functional confirms them.", "formation_energy_from_the_elements_in_mid_gap": {"about": "The guest comes from its element at 0 K, and any atom that it replaces returns to its own, so no compound limits their chemical potentials. The Fermi level is in the middle of HSE06's gap, and each method has its own lowest charge there. The elements have r²SCAN's structures and magnetic orders in each method, but for weak moments and moves worth under 0.05 eV, and any change that r²SCAN found in a larger supercell is added in each. Unless it's noted otherwise, the r²SCAN and rev-vdW-DF2 values are VASP's, shifted by our DFT code's difference from it on single points in r²SCAN. The HSE06 value comes from the same code and supercells as its levels, with no dispersion forces. The rev-vdW-DF2 value comes from single points in VASP on r²SCAN's structures and spins, at each charge within 0.5 eV of the lowest in r²SCAN. HSE06's and rev-vdW-DF2's formation energies haven't been checked against measurements.", "r²SCAN": {"program": "VASP, shifted towards our DFT code", "charge": -1, "energy_eV": -0.75}, "HSE06": {"program": "our DFT code", "charge": -1, "energy_eV": -0.71, "by_charge_with_fermi_level_at_valence_band_top_eV": {"−1": 1.39}}, "rev-vdW-DF2": {"program": "VASP, shifted towards our DFT code", "charge": -1, "energy_eV": -0.79}, "agreement": {"on_the_sign": "they agree", "spread_eV": 0.08, "spread_as_percent_of_the_mean_size": 11}}, "explaining_quantities": {"about": "These are for the first supercell, and the charges that came out stable, except those whose energy is only an estimate. Each functional relaxes from the last one's structure, and stops once it's predicted to gain under 8 meV more (16 in r²SCAN, after its first step), so distances may be a few hundredths of an Å off its own minimum, or still the last one's. One k-point can split bonds that should be equal, by as much as 6% for a soft centre in a narrow gap, and so a splitting of that size doesn't show a real distortion. A guest's move off its site may be false too. Orbitals are Kohn–Sham ones at the supercell's one k-point, which misses the band edges, and count from that functional's own valence-band top with no correction for the cell's charge, so they aren't transition levels. The nearest atoms needn't all be bonded.", "host_band_edges_on_r²SCAN's_structure_with_the_mean_potentials_aligned": {"r²SCAN": {"valence_band_top_eV": 0.0, "conduction_band_bottom_eV": 3.41}, "HSE06": {"valence_band_top_eV": -0.56, "conduction_band_bottom_eV": 3.61}}, "host_static_permittivity_in_r²SCAN_principal_values": [19.5, 19.5, 24.2], "r²SCAN": {"moments_and_shares": "within VASP's atomic spheres", "nearest_atoms_of_the_replaced_atom_Å": {"O": [1.88, 1.88, 2.12, 2.12]}, "by_charge": {"+3": {"nearest_atoms_Å": {"O": [2.18, 2.19, 2.38, 2.51, 2.63, 2.67]}, "guest_off_its_site_Å": 0.6, "largest_move_of_a_host_atom_Å": 1.42, "the_cell's_moment_μB": 0, "highest_filled_orbital": {"eV": 0.17, "percent_on_the_guest": 1}, "lowest_empty_orbital": {"eV": 1.41, "percent_on_the_guest": 0}}, "+1": {"nearest_atoms_Å": {"O": [2.16, 2.25, 2.31, 2.37]}, "guest_off_its_site_Å": 0.47, "largest_move_of_a_host_atom_Å": 0.98, "the_cell's_moment_μB": 0, "highest_filled_orbital": {"eV": 0.02, "percent_on_the_guest": 1}, "lowest_empty_orbital": {"eV": 2.12, "percent_on_the_guest": 2}}, "-1": {"nearest_atoms_Å": {"O": [2.14, 2.15, 2.3, 2.3]}, "guest_off_its_site_Å": 0.25, "largest_move_of_a_host_atom_Å": 0.17, "the_cell's_moment_μB": 0, "highest_filled_orbital": {"eV": -0.01, "percent_on_the_guest": 0}, "lowest_empty_orbital": {"eV": 3.54, "percent_on_the_guest": 0}}}}, "HSE06": {"moments_and_shares": "Hirshfeld's and Voronoi's, in our DFT code", "nearest_atoms_of_the_replaced_atom_Å": {"O": [1.87, 1.87, 2.11, 2.11]}, "by_charge": {"+3": {"is_settled": false, "nearest_atoms_Å": {"O": [2.14, 2.15, 2.34, 2.56, 2.64]}, "guest_off_its_site_Å": 0.57, "largest_move_of_a_host_atom_Å": 1.46, "the_cell's_moment_μB": 0, "highest_filled_orbital": {"eV": 0.15, "percent_on_the_guest": 1}, "lowest_empty_orbital": {"eV": 2.53, "percent_on_the_guest": 1}}, "+2": {"is_settled": false, "nearest_atoms_Å": {"O": [2.29, 2.29, 2.39, 2.43, 2.44, 2.45, 2.72, 2.73]}, "guest_off_its_site_Å": 0.91, "largest_move_of_a_host_atom_Å": 0.93, "the_cell's_moment_μB": 1, "moment_on_the_guest_μB": 0.0, "highest_filled_orbital": {"eV": 0.15, "percent_on_the_guest": 3}, "lowest_empty_orbital": {"eV": 2.94, "percent_on_the_guest": 0}}, "+1": {"is_settled": false, "nearest_atoms_Å": {"O": [2.12, 2.23, 2.3, 2.35]}, "guest_off_its_site_Å": 0.47, "largest_move_of_a_host_atom_Å": 1.02, "the_cell's_moment_μB": 0, "highest_filled_orbital": {"eV": -0.01, "percent_on_the_guest": 0}, "lowest_empty_orbital": {"eV": 3.25, "percent_on_the_guest": 2}}, "-1": {"is_settled": false, "nearest_atoms_Å": {"O": [2.11, 2.11, 2.28, 2.28]}, "guest_off_its_site_Å": 0.23, "largest_move_of_a_host_atom_Å": 0.17, "the_cell's_moment_μB": 0, "highest_filled_orbital": {"eV": -0.08, "percent_on_the_guest": 1}, "lowest_empty_orbital": {"eV": 4.36, "percent_on_the_guest": 0}}}}, "DD-RSH-CAM": {"moments_and_shares": "Hirshfeld's and Voronoi's, in our DFT code", "nearest_atoms_of_the_replaced_atom_Å": {"O": [1.85, 1.85, 2.09, 2.09]}, "by_charge": {"+3": {"is_settled": false, "nearest_atoms_Å": {"O": [2.1, 2.11, 2.26, 2.59]}, "guest_off_its_site_Å": 0.56, "largest_move_of_a_host_atom_Å": 1.42, "the_cell's_moment_μB": 0, "highest_filled_orbital": {"eV": 0.03, "percent_on_the_guest": 1}, "lowest_empty_orbital": {"eV": 3.58, "percent_on_the_guest": 1}}, "+2": {"is_settled": false, "nearest_atoms_Å": {"O": [2.26, 2.26, 2.37, 2.41, 2.43, 2.45, 2.74, 2.75]}, "guest_off_its_site_Å": 0.92, "largest_move_of_a_host_atom_Å": 0.92, "the_cell's_moment_μB": 1, "moment_on_the_guest_μB": 0.0, "highest_filled_orbital": {"eV": 0.06, "percent_on_the_guest": 2}, "lowest_empty_orbital": {"eV": 4.44, "percent_on_the_guest": 0}}, "+1": {"is_settled": false, "nearest_atoms_Å": {"O": [2.09, 2.22, 2.28, 2.3]}, "guest_off_its_site_Å": 0.51, "largest_move_of_a_host_atom_Å": 1.09, "the_cell's_moment_μB": 0, "highest_filled_orbital": {"eV": -0.03, "percent_on_the_guest": 0}, "lowest_empty_orbital": {"eV": 4.27, "percent_on_the_guest": 3}}, "-1": {"is_settled": false, "nearest_atoms_Å": {"O": [2.08, 2.08, 2.26, 2.26]}, "guest_off_its_site_Å": 0.22, "largest_move_of_a_host_atom_Å": 0.17, "the_cell's_moment_μB": 0, "highest_filled_orbital": {"eV": -0.15, "percent_on_the_guest": 2}, "lowest_empty_orbital": {"eV": 5.16, "percent_on_the_guest": 0}}}}}, "structure": {"host": {"relaxed_in": "r²SCAN", "relaxed_by": "our DFT code", "cell": {"a": 4.844, "c": 7.703}, "sites": [["Te", "4a", 0.0299, 0.0299, 0], ["O", "8b", 0.1388, 0.2619, 0.1841]], "starting_structure": "a measured one from the Crystallography Open Database"}, "defect_in_r²SCAN": {"supercell_vectors_Å": [[-9.689, 0.0, 0.0], [0.0, -9.689, 0.0], [-4.844, -4.844, 7.703]], "the_16_nearest_atoms_from_the_guest_by_charge_Å": {"+3": [["O", 1.94, -0.8, 0.61], ["O", 1.18, 1.14, -1.45], ["O", 0.34, 1.79, 1.54], ["O", -0.55, -0.81, -2.32], ["O", -0.84, 2.3, 0.96], ["O", -0.97, -0.5, 2.44], ["O", -0.88, -2.6, -0.46], ["O", -2.84, -0.85, 0.56], ["O", 0.92, -3.15, 1.49], ["Te", -2.15, -2.26, -1.86], ["O", -3.27, 1.12, -1.28], ["Te", -0.01, 0.27, -3.75], ["Te", -2.46, -2.03, 2.0], ["Te", 2.6, -1.98, 1.9], ["Te", -0.06, 0.31, 3.87], ["Te", 2.56, 2.46, -1.75]], "+1": [["O", 1.39, 0.88, -1.4], ["O", -1.07, 1.96, -0.31], ["O", 1.99, -1.03, 0.55], ["O", -0.5, -0.9, -2.13], ["O", 0.69, 1.07, 2.48], ["O", -0.87, -2.79, -0.34], ["O", -1.41, -0.53, 2.55], ["O", -3.06, -1.11, 0.65], ["Te", -2.17, -2.37, -1.66], ["Te", -0.01, 0.12, -3.66], ["Te", -2.18, 2.49, -1.71], ["O", -3.42, 0.84, -1.21], ["Te", -0.13, 0.0, 3.76], ["Te", 2.45, -2.03, 2.06], ["O", -1.62, 1.41, -3.17], ["Te", 2.55, 2.36, -1.69]], "-1": [["O", 0.71, 1.28, 1.57], ["O", 1.25, 0.73, -1.59], ["O", -1.26, 1.86, -0.47], ["O", 1.88, -1.23, 0.47], ["O", -1.23, -0.65, 2.45], ["O", -0.65, -1.25, -2.46], ["O", -3.03, -1.09, 0.52], ["O", -1.1, -3.03, -0.52], ["Te", 2.36, -2.3, 1.92], ["Te", -2.31, 2.35, -1.93], ["Te", 2.19, 2.48, 1.93], ["Te", 2.47, 2.19, -1.94], ["Te", -0.08, -0.14, 3.87], ["Te", -0.14, -0.09, -3.87], ["Te", -2.53, -2.25, 1.92], ["Te", -2.26, -2.53, -1.93]]}}}, "notes": {"on all the methods": ["Charges from +3 to −1 were calculated, in a supercell of 48 atoms whose images lie 9.7 Å apart. There, at one mean-value k-point, away from Γ, VASP relaxed 75 defect structures with PBEsol, and then, with r²SCAN, the best at each charge that the defect held. A relaxation stops, often at its first step in the second functional, once it is predicted to gain under 4 meV more in the first or 8 meV in the second (16 after its first step), and that gain is counted. One that runs out of steps may have up to 50 meV left. The size correction (after Kumagai and Oba) uses a static permittivity of 19 to 24 by axis. Of the structures in PBEsol, 40 began from random distortions, at charges of +3, +2, +1 and −1, and 14 of these came to no usable end. Where PBEsol left other forms near the best there, the lowest few were relaxed in r²SCAN too. Last, four in PBEsol began from the best structure of a nearby charge. That stage, with its finds carried to nearby charges, lowered the first supercell's own state by 0.31 eV at +2 and 0.87 eV at +1. Since the first supercell's size can decide between close structures, one more of them, at a charge of +3, was relaxed in r²SCAN in a larger one too. No clearly lower state came of that.", "This Bi has no valence electron left to give once the defect's charge is +1, so at +3 the further holes are on the host's atoms.", "Only the nearest neighbours are listed, so longer bonds may be left out.", "Every value leaves out spin–orbit coupling, which in r²SCAN narrows the host's gap by 0.09 eV (3%).", "The host was relaxed with its symmetry kept. On a coarser k-mesh that both codes took, VASP's gap with the supercell's PAW files differs from our DFT code's in HSE06 by +0.014 eV (+0.3%), and in DD-RSH-CAM by −0.061 eV (−1.2%). The conduction-band bottom is set by our DFT code's gap, so depths below it from VASP's cells would change by as much against VASP's own.", "DD-RSH-CAM's share of exact exchange comes from the electronic permittivity in r²SCAN, and wasn't made self-consistent. Fitted to the screening in the random-phase approximation on r²SCAN's bands, its inverse range is 1.34 Å⁻¹.", "The search can still miss a lower structure. In 91 settled defects of a random sample, twelve further random starting structures at each charge that they held lowered the least energy at some Fermi level by over 0.1 eV in 11, in r²SCAN's first supercell. The median of those falls was 0.4 eV (17% of the gap), and the largest 1.9 eV. Counting unstable charges too, 27 of 424 states fell by over 0.1 eV. This record's values include no such further random structures.", "At a charge of +2, the stage with random starts replaced the search's earlier state, for a gain of under 0.5 eV. That earlier state didn't go on to any larger supercell or hybrid, where it could be the lower. ", "To scale any error here, 0.1 eV is 2.4% of this crystal's gap in HSE06. The tests and other runs of ours that the methods' notes cite mostly used earlier builds of the programs."], "on r²SCAN": ["Aligned by the mean electrostatic potential, HSE06's valence-band top lies 0.56 eV below r²SCAN's, and its conduction-band bottom 0.20 eV above r²SCAN's, whose gap is 3.41 eV with the supercell's settings. Unless it is said below, a deep level stays put while those edges move, so its depth changes by that edge's shift.", "With r²SCAN, VASP also relaxed the states that are stable or nearly so in a larger supercell, of 96 atoms whose images lie 12.4 Å apart, and corrected them likewise. That changed their energies by 0.00 eV at +3, +0.19 eV at +2, +0.22 eV at +1 and 0.00 eV at −1. The results include those changes, while the structures are the first cell's. Any other charge takes the change of the nearest one that was repeated. Counting from the valence-band top, the first cell alone gave (+3/+1) at 0.22 eV; (+1/−1) unsettled at 1.04 eV. A still larger cell might move (+3/+1) by up to as much again, either way.", "The level (+3/+1) takes more than one electron at once, but there the charge +2 lies 0.08 eV higher, so near that a negative U isn't shown. The level (+1/−1) is where those two charges cross, but the charge 0 may be stable between them, since the search for a trapped hole found, as its lowest, one that has at most a quarter of its orbital on any one atom, and whose depth this method can't give. Such a carrier can still be a small polaron that one atom shares with its neighbours. By r²SCAN or r²SCAN+rVV10, with the self-interaction taken out, most that we examined had over two thirds of their orbital on seven atoms. The charge of +1 may not be stable at all, since the state at a charge of 0 may lie lower.", "At a charge of −1, it has 4 O at 2.14 to 2.30 Å, where Te had 4 O at 1.88 to 2.13 Å. At a charge of +1, it has 4 O at 2.16 to 2.37 Å, where Te had 4 O at 1.88 to 2.13 Å (of which 1 O is now 2.79 Å away), and lies 0.5 Å off the site, and one O atom has moved 1.0 Å off its site. At a charge of +3, it has 5 O at 2.18 to 2.63 Å, where Te had 4 O at 1.88 to 2.13 Å, and lies 0.6 Å off the site, and one O atom has moved 1.4 Å off its site, and two O have formed a bond of 1.41 Å.", "Spin–orbit coupling is left out, and could move a level in the 6p shell of Bi by half an eV or more, though hardly one in its 6s shell.", "These further numbers aren't settled. A state at a charge of 0 isn't counted, since a carrier might trap itself more deeply. If it is counted, then by r²SCAN's own states, at +3, +2, +1, 0 and −1, the metastable (0/−1) lies 0.01 eV above the valence-band top. A carrier in a wide orbital is counted from its band edge there, and moves with it from r²SCAN to HSE06. The energy of a hole in a wide orbital depends on the cell. At its one k-point, the perfect crystal's highest filled level lies 0.11 eV below the valence-band top. At a charge of 0 the search for a trapped hole found one that is bound by 0.75 eV, but only 23% of it lies on its leading atom. The distortion that traps the hole costs 0.83 eV, so that its light would peak at 2.59 eV.", "O₂ is taken as no richer than at 1000 K and 1 bar, and all else is at 0 K. With the Fermi level less than 0.05 eV above the valence-band top, or less than 1.80 eV below the conduction-band bottom, its energy is below zero, so it would form until it had pushed the Fermi level back.", "The level (+3/+1) lies inside r²SCAN's own valence band, and would leave the gap if it moved with that edge to HSE06's. By this method, the last hole at a charge of +3 is bound hardly more deeply, if at all, than one that traps itself in the perfect crystal, which gains 0.35 eV with its self-interaction avoided. So it may belong or pass to the host, and that charge may not be stable. HSE06 often makes so wide a gap too narrow, by a few tenths of an eV or, in the widest, by over 2 eV, so levels may lie further from one edge or both than is given, and one just inside the true gap may be missed. The edges' error also passes into the formation energies of charged states, and of those with a shallow or localised carrier.", "At a charge of +3, some of the holes are in a bond between the host's own O atoms. In r²SCAN the lowest such bond that we found in the perfect crystal, calculated likewise, has its own level (+2/0) 0.20 eV above the valence-band top. To move two of the defect's holes into one far away would cost 0.25 eV at +3.", "The chemical potentials rest on energies at 0 K in r²SCAN, by our DFT code, of the elements, the host and any competing phases, each relaxed within its symmetry and searched for lower magnetic states in small cells. Those phases were picked from lists of known and predicted crystals by earlier calculations and learned potentials' estimates, so one may have been missed. Unmeasured cells that seem to be only the host with a little of the guest weren't counted.", "The formation energy depends only on the difference between the two chemical potentials, and other pairs may give the same.", "The potentials depend on a compound of which our lists have no measured structure. If it isn't really so stable, the defect would usually cost less.", "Between the charges +3 and +1 this Bi's Bader charge changes by only 0.04 e, so the carriers that make that difference probably lie mostly on the host's atoms.", "Between the charges +1 and −1 this Bi's Bader charge changes by only 0.05 e, so the carriers that make that difference probably lie mostly on the host's atoms."], "on HSE06": ["Our DFT code then relaxed the perfect cell and six of the defect's structures in HSE06, on the same lattice. The perfect cell's atoms moved by up to 0.02 Å, which gained 0.09 eV, and the defect's structures were given the same moves beforehand. The valence-band top and the gap of 4.20 eV are HSE06's by our DFT code for the crystal's own cell, whose atoms were relaxed likewise, but on a k-mesh and with its symmetry kept. That widened the gap by 0.03 eV.", "At a charge of +3, some of the holes are in a bond between the host's own O atoms. In HSE06 the lowest such bond that we found in the perfect crystal, calculated likewise, has its own level (+2/0) 0.18 eV above the valence-band top. The defect's state in HSE06 lies only 0.08 eV lower than it would with such holes in such bonds far away, so that method counts no charge from +3 up. Whether a charge more positive than +2 is stable isn't known.", "At each structure's end our DFT code searched for a lower electronic state, with the net spin free. The atoms were held in that search, so it can miss a state that is lower only once they have moved. For the states that count it found none more than 0.03 eV lower.", "At a charge of +3 the defect was also relaxed from the structure and spin that it has in DD-RSH-CAM, which gave no clearly lower state that it holds tightly.", "With r²SCAN, VASP also relaxed the states that are stable or nearly so in a larger supercell, of 96 atoms whose images lie 12.4 Å apart, and corrected them likewise. That changed their energies by 0.00 eV at +3, +0.19 eV at +2, +0.22 eV at +1 and 0.00 eV at −1. HSE06 wasn't run in that cell, and its energies at those charges are given the same changes. A still larger cell might move a level by up to as much again, either way. Any other charge takes the change of the nearest one that was repeated.", "As the Fermi level rises through the gap, the defect's charge seems to go from +3 to +2, then +1, then −1. (+3/+2) isn't settled, and came out 0.16 eV above the valence-band top and 4.04 eV below the conduction-band bottom. (+2/+1) isn't settled, and came out 0.28 eV above the valence-band top and 3.91 eV below the conduction-band bottom. (+1/−1) isn't settled: at a charge of 0, the search for a trapped hole found, as its lowest, one that has at most a quarter of its orbital on any one atom, and whose depth this method can't give. Such a carrier can still be a small polaron that one atom shares with its neighbours. By r²SCAN or r²SCAN+rVV10, with the self-interaction taken out, most that we examined had over two thirds of their orbital on seven atoms. Whatever that state's energy, the charges +1 and −1 cross 0.85 eV above the valence-band top and 3.35 eV below the conduction-band bottom, so the acceptor level is at least that deep. The charge of +1 may not be stable at all, since the state at a charge of 0 may lie lower.", "Counting from the valence-band top, the study from r²SCAN's energies, in HSE06's gap of 4.17 eV on r²SCAN's structure, has (+3/+1) at 0.33 eV; (+1/−1) unsettled at 0.93 eV.", "At a charge of −1, it has 4 O at 2.11 to 2.28 Å, where Te had 4 O at 1.87 to 2.12 Å. At a charge of +1, it has 4 O at 2.12 to 2.35 Å, where Te had 4 O at 1.87 to 2.12 Å (of which 1 O is now 2.85 Å away), and lies 0.5 Å off the site, and one O atom has moved 1.0 Å off its site. At a charge of +2, with one unpaired electron and 96% of the atoms' spin on two O, it has 8 O at 2.29 to 2.73 Å, where Te had 4 O at 1.87 to 2.12 Å, and lies 0.9 Å off the site, and 2 O atoms have moved 0.8 to 0.9 Å off their sites, and two O have formed a bond of 1.30 Å. At a charge of +3, it has 4 O at 2.14 to 2.56 Å, where Te had 4 O at 1.87 to 2.12 Å (of which 1 O is now 2.64 Å away), and lies 0.6 Å off the site, and one O atom has moved 1.5 Å off its site, and two O have formed a bond of 1.40 Å.", "The defect's own relaxation in HSE06 gained 0.11 eV at +3, 0.03 eV at +2, 0.05 eV at +1 and 0.01 eV at −1.", "Spin–orbit coupling is left out, and could move a level in the 6p shell of Bi by half an eV or more, though hardly one in its 6s shell. That near the valence-band top, and at so high a charge, (+3/+2) and (+2/+1) may not lie in the gap at all, given the error of the correction for the cell's size.", "These further numbers aren't settled. A state at a charge of 0 isn't counted, since a carrier is held only weakly or loosely, and a distortion that wasn't calculated might trap it. If it is counted, then by HSE06's own states, at +3, +2, +1, 0 and −1, the metastable (0/−1) lies 0.18 eV above the valence-band top, and the uncounted state at a charge of 0 misses being stable by 0.66 eV. The energy of a hole in a wide orbital depends on the cell. At its one k-point, the perfect crystal's highest filled level lies 0.16 eV below the valence-band top, and the hole gains up to 0.18 eV by exchange with itself.", "HSE06 often makes so wide a gap too narrow, by a few tenths of an eV or, in the widest, by over 2 eV, so levels may lie further from one edge or both than is given, and one just inside the true gap may be missed.", "The search can miss holes that are trapped on separate anions, and the hybrid was given a further start for them only where its notes say so, on one choice of atoms. So a state with several holes may lie lower than any here, by some tenths of an eV or more, which would move or add levels on the valence band's side.", "At a charge of +2, some of the holes are in a bond between the host's own O atoms. In HSE06 the lowest such bond that we found in the perfect crystal, calculated likewise, has its own level (+2/0) 0.18 eV above the valence-band top."], "on DD-RSH-CAM": ["Our DFT code then relaxed the perfect cell and six of the defect's structures in DD-RSH-CAM, on the same lattice. The perfect cell's atoms moved by up to 0.05 Å, which gained 0.74 eV, and the defect's structures were given the same moves beforehand. The valence-band top and the gap of 4.97 eV are DD-RSH-CAM's by our DFT code for the crystal's own cell, whose atoms were relaxed likewise, but on a k-mesh and with its symmetry kept. That widened the gap by 0.08 eV. DD-RSH-CAM's share of exact exchange falls from 100% at short range to 20% at long range, which is the inverse of the crystal's electronic permittivity, and is half way between at 0.4 Å.", "At a charge of +3, some of the holes are in a bond between the host's own O atoms. In DD-RSH-CAM the lowest such bond that we found in the perfect crystal, calculated likewise, has its own level (+2/0) 0.56 eV above the valence-band top. The defect's state in DD-RSH-CAM lies about as low as it would with such holes in such bonds far away, so that method counts no charge from +3 up. Whether a charge more positive than +2 is stable isn't known.", "At each structure's end our DFT code searched for a lower electronic state, with the net spin free. The atoms were held in that search, so it can miss a state that is lower only once they have moved. For the states that count it found none more than 0.03 eV lower.", "At a charge of +3 the defect was also relaxed from the structure and spin that it has in HSE06, which gave no clearly lower state that it holds tightly.", "With r²SCAN, VASP also relaxed the states that are stable or nearly so in a larger supercell, of 96 atoms whose images lie 12.4 Å apart, and corrected them likewise. That changed their energies by 0.00 eV at +3, +0.19 eV at +2, +0.22 eV at +1 and 0.00 eV at −1. DD-RSH-CAM wasn't run in that cell, and its energies at those charges are given the same changes. A still larger cell might move a level by up to as much again, either way. Any other charge takes the change of the nearest one that was repeated.", "As the Fermi level rises through the gap, the defect's charge seems to go from +3 to +2, then +1, then −1. (+3/+2) isn't settled, and came out 0.42 eV above the valence-band top and 4.55 eV below the conduction-band bottom. (+2/+1) isn't settled, and came out 0.70 eV above the valence-band top and 4.27 eV below the conduction-band bottom. (+1/−1) isn't settled: at a charge of 0, the search for a trapped hole found, as its lowest, one that has at most a quarter of its orbital on any one atom, and whose depth this method can't give. Such a carrier can still be a small polaron that one atom shares with its neighbours. By r²SCAN or r²SCAN+rVV10, with the self-interaction taken out, most that we examined had over two thirds of their orbital on seven atoms. Whatever that state's energy, the charges +1 and −1 cross 1.29 eV above the valence-band top and 3.68 eV below the conduction-band bottom, so the acceptor level is at least that deep. The charge of +1 may not be stable at all, since the state at a charge of 0 may lie lower.", "Counting from the valence-band top, the study from r²SCAN's energies, in HSE06's gap of 4.2 eV, has (+3/+1) at 0.33 eV; (+1/−1) unsettled at 0.93 eV. That puts (+3/+1) 3.84 eV below HSE06's conduction-band bottom.", "At a charge of −1, it has 4 O at 2.08 to 2.26 Å, where Te had 4 O at 1.85 to 2.10 Å. At a charge of +1, it has 4 O at 2.09 to 2.30 Å, where Te had 4 O at 1.85 to 2.10 Å (of which 1 O is now 2.91 Å away), and lies 0.5 Å off the site, and one O atom has moved 1.1 Å off its site. At a charge of +2, with one unpaired electron and 98% of the atoms' spin on two O, it has 8 O at 2.26 to 2.75 Å, where Te had 4 O at 1.85 to 2.10 Å, and lies 0.9 Å off the site, and 2 O atoms have moved 0.8 to 0.9 Å off their sites, and two O have formed a bond of 1.27 Å. At a charge of +3, it has 3 O at 2.10 to 2.26 Å, where Te had 4 O at 1.85 to 2.10 Å (of which 1 O is now 2.59 Å away), and lies 0.6 Å off the site, and one O atom has moved 1.4 Å off its site, and two O have formed a bond of 1.40 Å.", "The defect's own relaxation in DD-RSH-CAM gained 0.50 eV at +3, 0.06 eV at +2, 0.26 eV at +1 and 0.03 eV at −1.", "Spin–orbit coupling is left out, and could move a level in the 6p shell of Bi by half an eV or more, though hardly one in its 6s shell.", "These further numbers aren't settled. A state at a charge of 0 isn't counted, since a carrier is held only weakly or loosely, and a distortion that wasn't calculated might trap it. If it is counted, then by DD-RSH-CAM's own states, at +3, +2, +1, 0 and −1, the metastable (0/−1) lies 0.66 eV above the valence-band top, and the uncounted state at a charge of 0 misses being stable by 0.63 eV.", "In our tests on oxides of Zn, Cd or main-group metals, DD-RSH-CAM's gap was usually wider than the measured one, in nine of them by 0.7 eV on average. So this gap may be too wide, and levels may lie nearer one edge or both than is given.", "The search can miss holes that are trapped on separate anions, and the hybrid was given a further start for them only where its notes say so, on one choice of atoms. So a state with several holes may lie lower than any here, by some tenths of an eV or more, which would move or add levels on the valence band's side.", "At a charge of +2, some of the holes are in a bond between the host's own O atoms. In DD-RSH-CAM the lowest such bond that we found in the perfect crystal, calculated likewise, has its own level (+2/0) 0.56 eV above the valence-band top."]}, "run_times": ["HSE06 single point, with a search for lower states, in our DFT code (48 atoms): 151 s on 8 vCPUs (AMD EPYC).", "HSE06 relaxation, with a search for lower states, in our DFT code, 7 runs (48 atoms): 140 to 1,124 s each on 8 vCPUs (AMD EPYC, Intel Xeon).", "HSE06 band edges of the host in our DFT code (12 atoms): 13 s on 16 vCPUs (AMD EPYC).", "HSE06 relaxation of the host's own cell in our DFT code (12 atoms): 64 s on 8 vCPUs (Intel Xeon).", "HSE06 band edges of the host in our DFT code (12 atoms): 73 s on 8 vCPUs (Intel Xeon).", "DD-RSH-CAM single point, with a search for lower states, in our DFT code (48 atoms): 201 s on 8 vCPUs (AMD EPYC).", "DD-RSH-CAM relaxation, with a search for lower states, in our DFT code, 8 runs (48 atoms): 189 to 2,750 s each on 8 vCPUs (AMD EPYC, Intel Xeon).", "DD-RSH-CAM band edges of the host in our DFT code (12 atoms): 32 s on 16 vCPUs (AMD EPYC).", "DD-RSH-CAM relaxation of the host's own cell in our DFT code (12 atoms): 380 s on 8 vCPUs (Intel Xeon).", "DD-RSH-CAM band edges of the host in our DFT code (12 atoms): 66 s on 8 vCPUs (AMD EPYC).", "HSE06 single point of a reference in our DFT code, 2 runs (2 to 3 atoms): 30 to 43 s each on 8 vCPUs (AMD EPYC).", "r²SCAN single point, with a search for lower states, in our DFT code, 4 runs (48 atoms): 39 to 148 s each on 8 vCPUs (AMD EPYC, Intel Xeon).", "r²SCAN single point of a reference in our DFT code, 2 runs (2 to 3 atoms): 5 to 10 s each on 8 vCPUs (AMD EPYC)."]}